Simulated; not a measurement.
{"formula": "Mn2Pd5Sn", "space_group": "Pbam", "property": "altermagnetism and spin splitting", "method": {"name": "r²SCAN", "program": "dft", "known_error": "Its classing of a given order agreed with a second analysis for all 137 antiferromagnets in our tests, so it is as sure as the calculated order and structure."}, "notes": ["The values leave out spin–orbit coupling.", "The remaining notes are on the crystal's structure and ground state.", "r²SCAN can give a metal moments that are too large, or that the real one lacks, and can choose the wrong order."], "structure": {"cell": {"a": 5.53, "b": 10.953, "c": 4.114}, "sites": [["Mn", "4g", 0.1915, 0.1394, 0], ["Pd", "2b", 0, 0, 0.5], ["Pd", "4g", 0.2076, 0.3842, 0], ["Pd", "4h", 0.0551, 0.7463, 0.5], ["Sn", "2d", 0, 0.5, 0.5]], "relaxed_in": "r²SCAN", "starting_structure": "a calculated one from the Alexandria database"}, "values": {"is_altermagnet": false, "largest_spin_moment_within_a_sphere_μB": 4.24, "best_other_order_less_best_altermagnet_meV_per_magnetic_atom": -5.9}, "ground_state": {"method": "r²SCAN", "program": "dft", "energy_above_hull_meV_per_atom": 3, "magnetic_order": "antiferromagnetic"}, "notes_on_the_results": {"notes": ["In the calculated order, spins are parallel out to 3.68 Å, and opposed in all of the Mn–Mn pairs at 3.72 Å and in none at 4.11 Å. The real crystal's pattern can be another.", "It isn't an altermagnet, since an inversion takes one spin's atoms to the other's, which makes the two spins' bands the same at every k-point. Of the orders that were searched, the best altermagnet lies 5.9 meV per Mn higher. That compares the best order of each sort on the structure and k-points of the search's rougher runs, and so leaves out what each gains by relaxing."]}}